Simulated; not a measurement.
{"formula": "SrSc4S6", "space_group": "Cmcm", "property": "electric field gradients and quadrupole couplings", "method": {"name": "r²SCAN", "program": "dft", "known_error": "In our tests on 74 crystals, 83 quadrupole couplings of various elements lay typically 10% from the measured ones, and within 25% four times in five, though small ones can be far off."}, "notes": ["The gradients are for atoms at rest. Vzz is the tensor's principal value of largest size. A coupling is the size of eQVzz/h, for the isotope's tabulated quadrupole moment Q (Stone, IAEA, INDC(NDS)-0833, 2021). A site's number counts its element's sites in the structure's order."], "caution": "Some of these results are doubtful; see the notes after them.", "structure": {"cell": {"a": 3.758, "b": 12.26, "c": 19.324}, "sites": [["Sr", "4c", 0, 0.1578, 0.25], ["Sc", "8f", 0, 0.0948, 0.6272], ["Sc", "8f", 0, 0.3631, 0.5398], ["S", "4a", 0, 0, 0], ["S", "4c", 0, 0.8378, 0.25], ["S", "8f", 0, 0.2707, 0.0833], ["S", "8f", 0, 0.4595, 0.6559]], "relaxed_in": "r²SCAN", "starting_structure": "a calculated one from the Alexandria database"}, "values": {"sites": {"Sr": {"Vzz_1e21_V_per_m2": 5.61, "asymmetry": 0.09, "isotope": "87Sr", "quadrupole_coupling_size_MHz": 41.4, "highest_NQR_line_MHz": 6.9}, "Sc1": {"Vzz_1e21_V_per_m2": 0.53, "asymmetry": 0.31, "Vzz_axis": "at 34° to its shortest bond (to S)", "isotope": "45Sc", "quadrupole_coupling_size_MHz": 2.83, "highest_NQR_line_MHz": 0.601}, "Sc2": {"Vzz_1e21_V_per_m2": -2.27, "asymmetry": 0.1, "Vzz_axis": "towards a neighbouring S", "isotope": "45Sc", "quadrupole_coupling_size_MHz": 12.1, "highest_NQR_line_MHz": 2.58}, "S1": {"Vzz_1e21_V_per_m2": -0.87, "asymmetry": 0.81, "isotope": "33S", "quadrupole_coupling_size_MHz": 1.46, "highest_NQR_line_MHz": 0.805}, "S2": {"Vzz_1e21_V_per_m2": -3.06, "asymmetry": 0.78, "isotope": "33S", "quadrupole_coupling_size_MHz": 5.13, "highest_NQR_line_MHz": 2.81}, "S3": {"Vzz_1e21_V_per_m2": 1.04, "asymmetry": 0.65, "isotope": "33S", "quadrupole_coupling_size_MHz": 1.74, "highest_NQR_line_MHz": 0.931}, "S4": {"Vzz_1e21_V_per_m2": -1.29, "asymmetry": 0.55, "isotope": "33S", "quadrupole_coupling_size_MHz": 2.16, "highest_NQR_line_MHz": 1.13}}}, "ground_state": {"method": "r²SCAN", "program": "dft", "energy_above_hull_meV_per_atom": 36, "magnetic_order": "none"}, "notes_on_the_results": {"notes": ["At Sc1, a coarser mesh of k-points changes the gradient by 6%.", "At Sr, S1, S2, S3 and S4, a coarser mesh of k-points may change the gradient by up to a quarter, or by 0.04 × 10²¹ V/m² where it is small.", "Where the asymmetry is near 1, Vzz's sign and axis say little."]}, "run_times": {"this_property": ["r²SCAN single point with electric field gradients, 2 runs (22 atoms): 16 s (216 k-points) and 32 s (432 k-points) on 16 vCPUs (AMD EPYC)."]}}